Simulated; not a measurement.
{"formula": "LaCu2Sn2", "space_group": "P2_1/m", "property": "Bader charges", "method": {"name": "r²SCAN, with Bader's analysis of the density", "program": "our DFT code", "known_error": "In our tests on over 100 crystals, our DFT code's and VASP's mean charges of an element differed by 0.01 e in the median, and by about 0.3 e at most, in perchlorates, where our DFT code's match a calculation with all the electrons."}, "notes": ["Sites are numbered by element in the order of the structure's list, and are given only where an element's atoms differ by 0.05 e or more.", "A Bader charge is not an oxidation state: in a salt it's usually smaller, and in an alloy it also counts how the atoms share the space.", "Our own script averages the atoms' charges, and gives any maximum of the density on a bond between two like atoms of a non-metal or metalloid to those atoms.", "Electrons between the atoms, as in an electride, count as an atom's unless the density has a maximum there.", "The values leave out spin–orbit coupling."], "values": {"mean_charges_e": {"La": 1.51, "Cu": -0.43, "Sn": -0.33}, "charges_of_unlike_sites_e": {"Cu1": -0.48, "Cu2": -0.38, "Sn1": -0.43, "Sn2": -0.23}, "mean_basin_volumes_Å3": {"La": 23.5, "Cu": 16.9, "Sn": 25.0}}, "structure": {"cell": {"a": 4.518, "b": 4.496, "c": 10.569, "beta": 90.77}, "sites": [["La", "2e", 0.2423, 0.25, 0.2395], ["Cu", "2e", 0.2519, 0.25, 0.634], ["Cu", "2e", 0.7856, 0.25, 0.9998], ["Sn", "2e", 0.2761, 0.25, 0.8758], ["Sn", "2e", 0.7487, 0.25, 0.5002]], "relaxed_in": "r²SCAN", "starting_structure": "a calculated one from the Alexandria database"}, "ground_state": {"method": "r²SCAN", "program": "our DFT code", "energy_above_hull_meV_per_atom": 0, "magnetic_order": "none"}, "run_times": {"this_property": ["Our DFT code, r²SCAN single point with Bader charges (10 atoms, 432 k-points): 39 s on 16 vCPUs (Intel Xeon)."]}}